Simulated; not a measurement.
{"formula": "Li10N3Br", "space_group": "P-6m2", "property": "effective masses", "method": {"name": "r²SCAN without spin–orbit coupling or phonons, as the bare bands' conductivity masses, averaged over each edge's carriers at 300 K", "program": "The DFT code and BoltzTraP2 26.3.1", "known_error": "In our tests against HSE06 with spin–orbit coupling, r²SCAN's mean masses were 8% off for the electrons of 12 semiconductors and 13% off for the holes of nine, which were mostly too light."}, "notes": ["A carrier's mass is the harmonic mean over directions.", "The distance to the next band is the least at one k-point, among the states within 0.1 eV of the edge.", "The remaining notes are on the crystal's structure and ground state.", "The gap in r²SCAN is typically 20 to 30% too narrow, by our tests."], "values": {"electron_mass_mₑ": 0.38, "electron_masses_by_direction_mₑ": {"in the ab plane": 0.4, "along c": 0.36}, "electron_density_of_states_mass_mₑ": 0.46, "effective_density_of_conduction_states_at_300_K_per_cm3": 7.9e+18, "conduction_bottom_at": "Γ", "distance_to_the_next_conduction_band_eV": 1.32, "hole_mass_mₑ": 2.3, "hole_masses_by_direction_mₑ": {"in the ab plane": 2.1, "along c": 3.0}, "hole_density_of_states_mass_mₑ": 3.3, "effective_density_of_valence_states_at_300_K_per_cm3": 1.5e+20, "valence_top_at": "H", "distance_to_the_next_valence_band_eV": 0.2}, "structure": {"cell": {"a": 7.363, "c": 3.846}, "sites": [["Li", "1a", 0, 0, 0], ["Li", "3j", 0.1653, 0.8347, 0], ["Li", "3j", 0.5547, 0.4453, 0], ["Li", "3k", 0.8415, 0.1585, 0.5], ["N", "3j", 0.8419, 0.1581, 0], ["Br", "1d", "1/3", "2/3", 0.5]], "relaxed_in": "r²SCAN", "starting_structure": "a calculated one from the Materials Project"}, "ground_state": {"method": "r²SCAN", "program": "dft", "energy_above_hull_meV_per_atom": 0, "magnetic_order": "none"}, "run_times": {"this_property": ["r²SCAN single point with band energies, 2 runs (14 atoms, 54 k-points): 11 s (bands at 42 k-points) and 15 s (bands at 63 k-points) on 4 vCPUs (AMD EPYC).", "r²SCAN single point with band energies, 3 runs (14 atoms, 54 k-points): from 8 s (bands at 125 k-points) to 11 s (bands at 320 k-points) on 16 vCPUs (AMD EPYC), summing to 30 s.", "BoltzTraP2, band interpolation and Boltzmann transport (14 atoms, 5 bands, 190 irreducible k-points): 6 s on 4 vCPUs (Intel Xeon).", "Together these used 10 vCPU-minutes."]}}